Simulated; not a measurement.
{"formula": "LiBiHfS4", "space_group": "Imma", "property": "relaxed structure and formation energy", "method": {"name": "r²SCAN", "program": "dft", "known_error": "On compounds other than oxides and halides in our tests, it missed measured formation enthalpies by 0.06 eV per atom and volumes by 1.6% on average. Its competing phases and elements may have used any of our builds. Put on one zero, their energies agreed within 0.13 meV per atom in nine of ten, but about one magnetic run in fifty ended in another state."}, "notes": ["A learned potential took the relaxation's first steps, and DFT finished it. No distortion of lower symmetry was looked for, except any that an order of spins or orbitals brings, so the crystal may be unstable against one.", "The values with spin–orbit coupling rest on a further run, with no atom moved. All the others leave it out. In our tests on four compounds of Pb, formation energies lay 0.12 eV per atom below measured enthalpies on average without the coupling, and 0.03 below with it.", "The hull is built from a list of measured and predicted phases of these elements, in the same method. Most of those were relaxed by a learned potential and then loosely by DFT, which in a few left the potential's cell as it was.", "In our tests the cohesive energies of 22 transition metals missed by 0.4 eV per atom on average, and a compound carries its elements' errors in proportion.", "Without spin–orbit coupling, which lowers free atoms of Tl, Pb, Bi and Po, the cohesive energy is too high.", "A label such as S1 counts that element's sites, in the structure's order.", "Our list of phases has no other structure of this formula, so none was compared."], "caution": "Some of these results are doubtful; see the notes after them.", "structure": {"cell": {"a": 7.521, "b": 7.897, "c": 11.188}, "sites": [["Li", "4e", 0, 0.25, 0.6242], ["Bi", "4a", 0, 0, 0], ["Hf", "4c", 0.25, 0.25, 0.25], ["S", "8h", 0, 0.0261, 0.2492], ["S", "8i", 0.2416, 0.25, 0.4767]], "relaxed_in": "r²SCAN", "before_relaxation": {"source": "a calculated one from the Alexandria database", "space_group": "Imma", "cell": {"a": 7.534, "b": 7.947, "c": 11.237}, "sites": [["Li", "4e", 0, 0.25, 0.6251], ["Bi", "4a", 0, 0, 0], ["Hf", "4c", 0.25, 0.25, 0.25], ["S", "8h", 0, 0.0267, 0.2494], ["S", "8i", 0.241, 0.25, 0.4764]]}}, "values": {"formation_energy_eV_per_atom": -1.279, "energy_above_hull_meV_per_atom": 5, "cohesive_energy_eV_per_atom": 4.43, "band_gap_eV": 1.39, "gap_is_direct": false, "least_direct_gap_eV": 1.41, "density_g_per_cm3": 5.22, "volume_Å3_per_atom": 23.73, "magnetic_order": "none", "formation_energy_with_spin_orbit_eV_per_atom": -1.225, "band_gap_with_spin_orbit_eV": 1.36, "least_direct_gap_with_spin_orbit_eV": 1.38, "dimensions_of_bonding": 3, "is_polar": false, "nearest_neighbours_Å": {"Li–S": 2.45, "Hf–S": 2.54, "Bi–S": 2.78}, "neighbours": {"Li": "4 S (2 at 2.45 and 2 at 2.60 Å) [LiS₄ tetrahedron, angles 96 to 114°]", "Bi": "6 S (4 at 2.78 and 2 at 2.80 Å) [BiS₆ octahedron, angles 82 to 98°]", "Hf": "6 S (2 at 2.54 and 4 at 2.58 Å) [HfS₆ octahedron, angles 86 to 94°]", "S1": "2 Hf at 2.58 Å, 1 Li at 2.60 Å and 1 Bi at 2.80 Å", "S2": "1 Li at 2.45 Å, 1 Hf at 2.54 Å and 2 Bi at 2.78 Å"}, "shortest_distances_of_other_pairs_Å": {"Hf–Hf": 3.76, "Bi–Hf": 3.91, "Bi–Bi": 3.95}, "lowest_mixture_of_other_formulas": [{"formula": "Li2HfS3", "space_group": "C2/m", "share_of_atoms": 0.429, "formation_energy_eV_per_atom": -1.739, "structure_is_from": "Alexandria"}, {"formula": "Bi2S3", "space_group": "Pnma", "share_of_atoms": 0.357, "formation_energy_eV_per_atom": -0.427, "structure_is_from": "the Materials Project"}, {"formula": "HfS2", "space_group": "P-3m1", "share_of_atoms": 0.214, "formation_energy_eV_per_atom": -1.804, "structure_is_from": "the Materials Project"}], "energy_above_that_mixture_meV_per_atom": 5}, "notes_on_the_results": {"notes": ["Through its 4 S, Li shares corners with 6 Bi and 6 Hf. Through its 6 S, Bi shares edges with 2 Bi and 4 Hf, and corners with 6 Li. Through its 6 S, Hf shares edges with 4 Bi and 2 Hf, and corners with 6 Li.", "The formation energy is relative to bcc Li, rhombohedral Bi, hcp Hf and orthorhombic S₈.", "No moments survive from a start with parallel spins.", "The band gap is indirect, from the zone-boundary point k = (0, 0, 1) to Γ. The least direct gap lies at the zone-boundary point k = (0, 0, 1). Here k is in the reciprocal axes of the conventional cell.", "Spin–orbit coupling narrows the gap in r²SCAN little, if at all. In our tests on such compounds of Pb, Bi or Po, that gap was typically 20 to 30% narrower than HSE06's, which may itself be too wide."]}, "run_times": {"relaxation_and_ground_state": ["The learned potential PET-MAD, first guess at the structure, which DFT may not use (14 atoms): 15 s on 4 vCPUs (Intel Xeon).", "r²SCAN single point, 3 runs (14 atoms): from 10 s (3×3×3 k-mesh) to 22 s (5×5×5 k-mesh) on 4 vCPUs (Intel Xeon), summing to 48 s.", "r²SCAN relaxation (14 atoms, 3×3×3 k-mesh, 5 steps): 18 s on 4 vCPUs (Intel Xeon).", "r²SCAN single point with band energies (14 atoms, 3×3×3 k-mesh, bands at 55 k-points): 19 s on 16 vCPUs (Intel Xeon).", "r²SCAN single point with band energies (14 atoms, 3×3×3 k-mesh, bands at 18 k-points): 17 s on 4 vCPUs (Intel Xeon).", "r²SCAN+SOC single point with band energies (14 atoms, 3×3×3 k-mesh, bands at 10 k-points): 22 s on 16 vCPUs (Intel Xeon).", "Together these used 17 vCPU-minutes."]}}